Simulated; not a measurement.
{"formula": "Ca4YPd5", "space_group": "P4/mmm", "property": "optical response and colour of a metal", "method": {"name": "r²SCAN", "program": "dft", "known_error": "In our tests on 21 metals, its reflectance near 633 nm missed the measured one by 4 percentage points in the median, but by 19 to 28 in copper, TiN and AuAl₂, and in an earlier test by 38 in VN."}, "notes": ["The spectrum is that of independent particles, without local fields or spin–orbit coupling. The free electrons' damping isn't calculated, but taken as 0.1 eV. The transitions between bands are smeared by 0.1 eV, and their lifetimes, which would smooth peaks and dips, are left out.", "A reflectance is a flat surface's at normal incidence, and the colour is that of its mirror reflection in daylight. They and ε are means over polarisations. The film is free-standing and has that mean ε, and the sunlight is AM1.5G. The sphere is far smaller than the wavelength, and a value for a range is a mean over photon energy.", "The lowest plasmon is taken as the first energy at which ε₁ rises through zero with an ε₂ under 2, or under 5 if that zero is sharp. The strongest peak of energy loss can lie far higher. Over 8 eV ε₁ often grazes zero, so the plasmon can be many eV wide, and another zero could have counted. Its energy hasn't been tested against measurement."], "structure": {"cell": {"a": 3.503, "c": 17.586}, "sites": [["Ca", "2g", 0, 0, 0.2016], ["Ca", "2g", 0, 0, 0.4005], ["Y", "1a", 0, 0, 0], ["Pd", "1d", 0.5, 0.5, 0.5], ["Pd", "2h", 0.5, 0.5, 0.0923], ["Pd", "2h", 0.5, 0.5, 0.3005]], "relaxed_in": "r²SCAN", "starting_structure": "a calculated one from the Alexandria database"}, "values": {"unscreened_plasma_energy_of_free_electrons_eV": 4.66, "least_unscreened_plasma_energy_over_polarisations_eV": 4.54, "polarisation_of_plasmon_and_onset": "none, as they are those of the mean ε", "lowest_plasmon_eV": 9.79, "interband_onset_eV": null, "reflectance_percent": {"450 nm": 45, "550 nm": 64, "633 nm": 71, "650 nm": 72}, "permittivity_at_633_nm": {"ε1": -10, "ε2": 8.0}, "interband_ε2": {"0.5 eV": 28, "0.75 eV": 49, "1 eV": 48, "1.25 eV": 31, "1.5 eV": 18, "2 eV": 7.5, "3 eV": 5.2, "5 eV": 4.6}, "plasmonic_quality_−ε1/ε2_at_633_nm": 1.3, "colour_CIELAB": {"L*": 84, "a*": -1, "b*": 17, "C*": 17}, "sunlight_absorbed_by_an_opaque_piece_percent": 33, "daylight_through_a_10_nm_film_percent": 47, "width_of_hyperbolic_range_eV": 0.0, "absorption_of_a_small_sphere_in_water_um2_per_um3": {"400 to 700 nm": 38, "700 to 1350 nm": 4.0}, "mean_interband_ε2_from_800_to_2500_nm": 37}, "ground_state": {"method": "r²SCAN", "program": "dft", "energy_above_hull_meV_per_atom": 3, "magnetic_order": "none"}, "notes_on_the_results": {"notes": ["The free electrons' plasma energy is 4.66 eV (4.7 across c and 4.5 along c). The mean ε₁ first rises through zero at 3.87 eV, but with an ε₂ of 4.2 that is too damped to count as a plasmon. With such a loss a zero counts only if its width is under a fifth of its energy, and this one's width is more than that energy. The lowest zero that is sharp, or has little loss, is the plasmon at 9.79 eV.", "Up to 8 eV, the mean ε₂ of the transitions between bands has local peaks of 55 at 0.9 eV and 6.3 at 6.0 eV. It is already over 1 at 0.3 eV, the lowest energy that is looked at, so no onset is given. A clear window, in which it stays under 1 just above the plasmon, is looked for only where the plasmon lies under 5 eV.", "At 633 nm, depending on the polarisation, it reflects 74% across c and 65% along c, a contrast of 9 points.", "Between 0.5 and 5 eV, a small sphere of it in water absorbs with its most prominent peak at 3.20 eV, where its cross-section for each volume is 60 μm² per μm³ and ε is −1.5 + 4.7i. The sphere's plasmon needs ε₁ near −3.5 and a small ε₂.", "From 5.99 eV to 6.15 eV, ε₁ is negative for one polarisation and positive for another, and that is the widest of several such stretches. But to count as hyperbolic it has to be larger in size than ε₂ in both, and no such range is 0.05 eV wide. Within that stretch it comes nearest at 6.08 eV, where ε is −0.29 + 5.9i across c and 0.72 + 6.7i along c."]}, "run_times": {"this_property": ["r²SCAN single point with independent-particle optics (10 atoms, 288 k-points, 185 bands, k·p interpolation between the k-points): 2.5 min on 4 vCPUs (AMD EPYC)."]}}